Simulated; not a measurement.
{"formula": "NbRh6In5", "space_group": "Cmmm", "property": "relaxed structure and formation energy", "method": {"name": "r²SCAN", "program": "dft", "known_error": "On alloys and other crystals with few anions or none in our tests, it missed measured formation enthalpies by 0.05 eV per atom and volumes by 1.5% on average. Its competing phases and elements may have used any of our builds. Put on one zero, their energies agreed within 0.13 meV per atom in nine of ten, but about one magnetic run in fifty ended in another state."}, "notes": ["DFT took every step of the relaxation. No distortion of lower symmetry was looked for, except any that an order of spins or orbitals brings, so the crystal may be unstable against one.", "The hull is built from a list of measured and predicted phases of these elements, in the same method. Most of those were relaxed by a learned potential and then loosely by DFT, which in a few left the potential's cell as it was.", "In our tests the cohesive energies of 22 transition metals missed by 0.4 eV per atom on average, and a compound carries its elements' errors in proportion.", "The states at the Fermi level are averaged over about 0.1 eV.", "A label such as Rh1 counts that element's sites, in the structure's order.", "The formation energy is relative to bcc Nb, fcc Rh and tetragonal In.", "Our list of phases has no other structure of this formula, so none was compared."], "caution": "Some of these results are doubtful; see the notes after them.", "structure": {"cell": {"a": 4.363, "b": 13.035, "c": 6.924}, "sites": [["Nb", "2a", 0, 0, 0], ["Rh", "4l", 0, 0.5, 0.2366], ["Rh", "8n", 0, 0.1632, 0.245], ["In", "2d", 0, 0, 0.5], ["In", "4i", 0, 0.3327, 0], ["In", "4j", 0, 0.335, 0.5]], "relaxed_in": "r²SCAN", "before_relaxation": {"source": "a calculated one from the Alexandria database", "space_group": "Cmmm", "cell": {"a": 4.39, "b": 13.137, "c": 7.02}, "sites": [["Nb", "2a", 0, 0, 0], ["Rh", "4l", 0, 0.5, 0.236], ["Rh", "8n", 0, 0.163, 0.2456], ["In", "2d", 0, 0, 0.5], ["In", "4i", 0, 0.3325, 0], ["In", "4j", 0, 0.3348, 0.5]]}}, "values": {"formation_energy_eV_per_atom": -0.516, "energy_above_hull_meV_per_atom": 12, "cohesive_energy_eV_per_atom": 4.77, "band_gap_eV": 0.0, "states_at_fermi_level_per_eV_per_atom": 0.38, "unenhanced_sommerfeld_coefficient_mJ_per_K2_per_mol_of_atoms": 0.9, "density_g_per_cm3": 10.83, "volume_Å3_per_atom": 16.41, "magnetic_order": "none", "dimensions_of_bonding": 3, "is_polar": false, "nearest_neighbours_Å": {"Nb–Rh": 2.72, "Rh–In": 2.73}, "neighbours": {"Nb": "8 Rh (4 at 2.72 and 4 at 2.73 Å) and 4 In at 3.08 Å", "Rh1": "6 In (2 at 2.73, 2 at 2.82 and 2 at 2.84 Å), 2 Nb at 2.73 Å and 4 Rh at 3.05 Å", "Rh2": "1 Nb at 2.72 Å, 7 In at 2.76 to 2.85 Å and 4 Rh (2 at 3.05 and 2 at 3.14 Å)", "In1": "8 Rh (4 at 2.76 and 4 at 2.84 Å) and 4 In at 3.06 Å", "In2": "8 Rh (2 at 2.73, 4 at 2.76 and 2 at 2.79 Å), 2 In at 3.07 Å and 2 Nb at 3.08 Å", "In3": "8 Rh (4 at 2.81, 2 at 2.82 and 2 at 2.85 Å) and 4 In (2 at 3.06 and 2 at 3.11 Å)"}, "lowest_mixture_of_other_formulas": [{"formula": "NbRh4In3", "space_group": "I4/mmm", "share_of_atoms": 0.518, "formation_energy_eV_per_atom": -0.533, "structure_is_from": "Alexandria"}, {"formula": "Rh5In6", "space_group": "P-3m1", "share_of_atoms": 0.407, "formation_energy_eV_per_atom": -0.512, "structure_is_from": "our own calculations"}, {"formula": "NbRh3", "space_group": "P6_3/mmc", "share_of_atoms": 0.074, "formation_energy_eV_per_atom": -0.582, "structure_is_from": "the Materials Project"}], "energy_above_that_mixture_meV_per_atom": 12}, "notes_on_the_results": {"notes": ["Started from a learned potential's guess instead, DFT relaxes the crystal into another form, which isn't clearly lower.", "The relaxed crystal is itself among the listed phases, one from Alexandria.", "No lower state came from starting with parallel spins."]}, "run_times": {"relaxation_and_ground_state": ["The learned potential PET-MAD, first guess at the structure, which DFT may not use (12 atoms): 12 s on 4 vCPUs (Intel Xeon).", "r²SCAN single point, 17 runs: from 7 s (12 atoms, 162 k-points, light settings) to 1.8 min (12 atoms, 162 k-points, spin-polarised, light settings) on 4 vCPUs, summing to 9.7 min.", "r²SCAN relaxation, 4 runs (12 atoms): from 17 s (72 k-points, 4 steps) to 71 s (480 k-points, 4 steps) on 4 vCPUs (Intel Xeon), summing to 2.5 min.", "r²SCAN single point with band energies (12 atoms, 216 k-points, bands at 214 k-points): 39 s on 4 vCPUs (AMD EPYC 9R45).", "Together these used 52 vCPU-minutes."]}}